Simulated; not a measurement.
{"formula": "Sr2CeZnS5", "space_group": "Cmc2_1", "property": "relaxed structure and formation energy", "method": {"name": "r²SCAN", "program": "dft", "known_error": "On compounds other than oxides and halides in our tests, it missed measured formation enthalpies by 0.06 eV per atom and volumes by 1.6% on average. Its competing phases and elements may have used any of our builds. Put on one zero, their energies agreed within 0.13 meV per atom in nine of ten, but about one magnetic run in fifty ended in another state."}, "notes": ["A learned potential took the relaxation's first steps, and DFT finished it. No distortion of lower symmetry was looked for, except any that an order of spins or orbitals brings, so the crystal may be unstable against one.", "The hull is built from a list of measured and predicted phases of these elements, in the same method. Most of those were relaxed by a learned potential and then loosely by DFT, which in a few left the potential's cell as it was.", "A label such as Sr1 counts that element's sites, in the structure's order.", "Our list of phases has no other structure of this formula, so none was compared.", "r²SCAN leaves the 4f electron of trivalent Ce at the Fermi level, which can make an insulator a metal. A partly filled 4f shell has several states in r²SCAN, and a calculation can end in one that is up to 0.1 eV per atom above the lowest."], "caution": "Some of these results are doubtful; see the notes after them.", "values": {"formation_energy_eV_per_atom": -1.966, "energy_above_hull_meV_per_atom": 35, "cohesive_energy_eV_per_atom": 4.61, "band_gap_eV": 0.92, "gap_is_direct": true, "least_direct_gap_eV": 0.92, "density_g_per_cm3": 4.12, "volume_Å3_per_atom": 24.25, "magnetic_order": "none", "dimensions_of_bonding": 3, "is_polar": true, "nearest_neighbours_Å": {"Zn–S": 2.25, "Ce–S": 2.65, "Sr–S": 2.96}, "neighbours": {"Sr1 and Sr2": "8 S at 2.96 to 3.74 Å [more S from 3.97 Å]", "Ce": "6 S (1 at 2.65, 3 at 2.73 and 2 at 2.76 Å) [CeS₆ octahedron, angles 85 to 96°]", "Zn": "4 S (1 at 2.25, 2 at 2.37 and 1 at 2.51 Å) [ZnS₄, with angles of 96, 102, 117 and 118°]", "S1": "2 Zn at 2.37 Å (118° apart), 1 Ce at 2.73 Å and 2 Sr at 3.26 and 3.74 Å", "S2": "2 Ce at 2.73 Å (96° apart) and 3 Sr (2 at 3.18 and 1 at 3.21 Å)", "S3": "1 Zn at 2.51 Å, 2 Ce at 2.76 Å and 3 Sr (1 at 3.35 and 2 at 3.40 Å)", "S4": "1 Ce at 2.65 Å and 4 Sr (2 at 3.05 and 2 at 3.07 Å)", "S5": "1 Zn at 2.25 Å and 4 Sr (2 at 2.96 and 2 at 2.99 Å)"}, "shortest_distances_of_other_pairs_Å": {"Ce–Zn": 3.48, "Sr–Zn": 3.86}, "lowest_mixture_of_other_formulas": [{"formula": "SrS", "space_group": "Fm-3m", "share_of_atoms": 0.444, "formation_energy_eV_per_atom": -2.464, "structure_is_from": "the Materials Project"}, {"formula": "Ce3S5", "space_group": "Pnma", "share_of_atoms": 0.222, "formation_energy_eV_per_atom": -2.314, "structure_is_by_analogy": true}, {"formula": "ZnS", "space_group": "F-43m", "share_of_atoms": 0.222, "formation_energy_eV_per_atom": -0.982, "structure_is_from": "the Materials Project"}, {"formula": "CeS3", "space_group": "P2_1/m", "share_of_atoms": 0.111, "formation_energy_eV_per_atom": -1.567, "structure_is_by_analogy": true}], "energy_above_that_mixture_meV_per_atom": 35}, "structure": {"cell": {"a": 4.054, "b": 17.418, "c": 12.36}, "sites": [["Sr", "4a", 0, 0.1069, 0], ["Sr", "4a", 0, 0.1206, 0.3612], ["Ce", "4a", 0, 0.2055, 0.6632], ["Zn", "4a", 0, 0.4462, 0.2451], ["S", "4a", 0, 0.049, 0.6463], ["S", "4a", 0, 0.2909, 0.015], ["S", "4a", 0, 0.3101, 0.3126], ["S", "4a", 0, 0.3574, 0.6769], ["S", "4a", 0, 0.4982, 0.9099]], "relaxed_in": "r²SCAN", "before_relaxation": {"source": "a calculated one from the Alexandria database", "space_group": "Cmc2_1", "cell": {"a": 4.068, "b": 17.568, "c": 12.342}, "sites": [["Sr", "4a", 0, 0.1071, 0], ["Sr", "4a", 0, 0.1195, 0.3624], ["Ce", "4a", 0, 0.2067, 0.6636], ["Zn", "4a", 0, 0.4448, 0.2421], ["S", "4a", 0, 0.0511, 0.6414], ["S", "4a", 0, 0.2903, 0.0152], ["S", "4a", 0, 0.3095, 0.3127], ["S", "4a", 0, 0.3578, 0.6772], ["S", "4a", 0, 0.4992, 0.9086]]}}, "notes_on_the_results": {"notes": ["Through its 8 S, Sr1 shares faces with 3 Sr, edges with 3 Sr, 3 Ce and 2 Zn, and corners with 4 Sr, 3 Ce and 2 Zn. Through its 8 S, Sr2 shares faces with 3 Sr and 1 Ce, edges with 3 Sr and 2 Ce, and corners with 4 Sr, 2 Ce and 5 Zn. Through its 6 S, Ce shares a face with 1 Sr, edges with 5 Sr, 2 Ce and 2 Zn, and corners with 5 Sr. Through its 4 S, Zn shares edges with 2 Sr and 2 Ce, and corners with 7 Sr and 2 Zn (Zn–S–Zn 118°).", "The formation energy is relative to fcc Sr (ferromagnetic in r²SCAN, unlike the real metal; the moments lower that metal by about 8 meV per Sr atom), fcc Ce, hcp Zn and orthorhombic S₈.", "No moments survive from a start with parallel spins.", "The band gap is direct, at Γ. The conduction bands are as low at the zone-boundary point k = (0, 1, 0), to within 0.01 eV. Here k is in the reciprocal axes of the conventional cell.", "At its size, the gap in r²SCAN is typically 20 to 40% too narrow, by our tests, and can be under half the real one.", "Its Ce comes out tetravalent, with no moment, which is doubtful in a compound without N, O, F or Cl: in our tests Ce was trivalent in all 30 such compounds that had a gap and a measured structure, though most of their formulas ask for that. So the real crystal, if it exists, may have moments on Ce, and then a narrower gap or none, whatever the method's usual error."]}, "run_times": {"relaxation_and_ground_state": ["The learned potential PET-MAD, first guess at the structure, which DFT may not use (18 atoms): 12 s on 4 vCPUs (AMD EPYC).", "r²SCAN single point, 2 runs (18 atoms): 41 s (120 k-points) and 49 s (24 k-points, spin-polarised) on 4 vCPUs (Intel Xeon).", "r²SCAN single point (18 atoms, 160 k-points): 40 s on 16 vCPUs (Intel Xeon).", "r²SCAN relaxation (18 atoms, 81 k-points, 7 steps): 51 s on 16 vCPUs (Intel Xeon).", "r²SCAN single point with band energies, 2 runs (18 atoms, 81 k-points): 14 s (bands at 15 k-points) and 36 s (bands at 86 k-points) on 16 vCPUs (Intel Xeon).", "Together these used 44 vCPU-minutes."]}}